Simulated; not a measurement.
{"formula": "Mn6CN", "space_group": "R-3", "property": "electric field gradients and quadrupole couplings", "method": {"name": "r²SCAN", "program": "dft", "known_error": "In our tests on 74 crystals, none a known magnet or with a U, 83 quadrupole couplings lay typically 10% from the measured ones, but small ones can be far off, and in four salts with nearly degenerate d orbitals Fe's Mössbauer splittings were mostly 1.6 to 3 times too large."}, "notes": ["The gradients are for atoms at rest. Vzz is the tensor's principal value of largest size. A coupling is the size of eQVzz/h, for the isotope's tabulated quadrupole moment Q (Stone, IAEA, INDC(NDS)-0833, 2021).", "The remaining notes are on the crystal's structure and ground state.", "r²SCAN can give a metal moments that are too large, or that the real one lacks, and can choose the wrong order.", "r²SCAN's large moments on Mn made several metals' volumes over 5% too large in our tests."], "caution": "Some of these results are doubtful; see the notes after them.", "values": {"sites": {"Mn": {"Vzz_1e21_V_per_m2": -6.89, "asymmetry": 0.42, "isotope": "55Mn", "quadrupole_coupling_size_MHz": 54.9, "highest_NQR_line_MHz": 15.9}, "C": {"Vzz_1e21_V_per_m2": -0.42, "asymmetry": 0.9}, "N": {"Vzz_1e21_V_per_m2": -0.66, "asymmetry": 0.76, "isotope": "14N", "quadrupole_coupling_size_MHz": 0.327, "highest_NQR_line_MHz": 0.308}}}, "structure": {"cell": {"a": 4.918, "c": 13.626}, "sites": [["Mn", "18f", 0.0015, 0.3315, 0.2501], ["C", "3a", 0, 0, 0], ["N", "3b", 0, 0, 0.5]], "relaxed_in": "r²SCAN", "starting_structure": "a calculated one from the Alexandria database"}, "ground_state": {"method": "r²SCAN", "program": "dft", "energy_above_hull_meV_per_atom": 57, "magnetic_order": "antiferromagnetic"}, "notes_on_the_results": {"notes": ["By Löwdin's projections, Mn's d orbitals hold 5.65 electrons, and dxy + dx²−y² − (dxz + dyz)/2 − dz² is −0.05, with z along the axis of Vzz. These counts move charge from anions to cations, so they compare only between sites with like neighbours, and to about 0.03 electron. A positive imbalance makes Vzz more positive, but uneven p orbitals, which aren't counted, often outweigh it.", "At C and N, a coarser mesh of k-points may change the gradient by up to a quarter, or by 0.04 × 10²¹ V/m² where it is small.", "The gradients are those of the magnetic state, whose order, uneven filling of the orbitals or slight distortion can give a site a gradient or an asymmetry that the structure's symmetry forbids. Where it makes a site's atoms differ, the largest is given. Vzz runs from −6.89 to −5.75 at Mn. An NQR line leaves out the hyperfine field of that order, which would split it.", "Where the asymmetry is near 1, Vzz's sign and axis say little.", "The remaining notes are on the crystal's structure and ground state.", "In its magnetic order, a distortion strains the crystal by up to 1.7% and shifts atoms by up to 0.06 Å, which is averaged out in the structure that is given."]}, "run_times": {"this_property": ["r²SCAN single point with electric field gradients, 2 runs (16 atoms, spin-polarised): 55 s (450 k-points) and 2.4 min (980 k-points) on 16 vCPUs (AMD EPYC).", "r²SCAN single point (16 atoms, 450 k-points, spin-polarised): 79 s on 16 vCPUs (AMD EPYC).", "Together these used 75 vCPU-minutes."]}}